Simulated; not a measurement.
{"formula": "Na2PuAgSb2", "space_group": "Pmc2_1", "property": "electric field gradients and quadrupole couplings", "method": {"name": "r²SCAN+rVV10", "program": "dft", "known_error": "In our tests on 74 crystals, none a known magnet or with a U, 83 quadrupole couplings lay typically 10% from the measured ones, but small ones can be far off, and in four salts with nearly degenerate d orbitals Fe's Mössbauer splittings were mostly 1.6 to 3 times too large."}, "notes": ["The gradients are for atoms at rest. Vzz is the tensor's principal value of largest size. A coupling is the size of eQVzz/h, for the isotope's tabulated quadrupole moment Q (Stone, IAEA, INDC(NDS)-0833, 2021). A site's number counts its element's sites in the structure's order.", "Spin–orbit coupling is left out, which can move the gradients at and beside Pu and Sb. In our tests it moved some heavy elements' by next to nothing, and Bi's in Bi₂Se₃ by over half.", "The gradients are those of the magnetic state, whose order, uneven filling of the orbitals or slight distortion can give a site a gradient or an asymmetry that the structure's symmetry forbids. Where it makes a site's atoms differ, the largest is given. An NQR line leaves out the hyperfine field of that order, which would split it.", "The remaining notes are on the crystal's structure and ground state.", "A partly filled 5f shell has several states in r²SCAN, and a calculation can end in one that is up to 0.1 eV per atom above the lowest, with another gap and another ranking of the magnetic orders. In our tests, r²SCAN's volumes for metals with moments on plutonium ran from 6% too small to 10% too large.", "The ground state's moments on plutonium are the spins alone, without the orbital moments that spin–orbit coupling brings. The real moments on plutonium, and their order, may be quite different, and in many such metals they vanish.", "DFT can miss strong correlation in the 5f bands of plutonium, so the real states at the Fermi level may be quite different.", "r²SCAN+rVV10 can give a metal moments that are too large, or that the real one lacks, and can choose the wrong order."], "caution": "Some of these results are doubtful; see the notes after them.", "structure": {"cell": {"a": 4.665, "b": 8.887, "c": 7.594}, "sites": [["Na", "2a", 0, 0.1588, 0], ["Na", "2b", 0.5, 0.0708, 0.3235], ["Pu", "2a", 0, 0.4593, 0.3615], ["Ag", "2b", 0.5, 0.3157, 0.7073], ["Sb", "2a", 0, 0.1726, 0.5954], ["Sb", "2b", 0.5, 0.3765, 0.0864]], "relaxed_in": "r²SCAN+rVV10", "starting_structure": "a calculated one from the Alexandria database"}, "values": {"sites": {"Na1": {"Vzz_1e21_V_per_m2": -0.65, "asymmetry": 0.88, "isotope": "23Na", "quadrupole_coupling_size_MHz": 1.64, "highest_NQR_line_MHz": 0.919}, "Na2": {"Vzz_1e21_V_per_m2": 0.37, "asymmetry": 0.5, "isotope": "23Na", "quadrupole_coupling_size_MHz": 0.925, "highest_NQR_line_MHz": 0.482}, "Pu": {"Vzz_1e21_V_per_m2": null}, "Ag": {"Vzz_1e21_V_per_m2": 4.6, "asymmetry": 0.93}, "Sb1": {"Vzz_1e21_V_per_m2": -15.5, "asymmetry": 0.18, "Vzz_axis": "towards a neighbouring Pu", "isotope": "121Sb", "quadrupole_coupling_size_MHz": 204, "highest_NQR_line_MHz": 60.8}, "Sb2": {"Vzz_1e21_V_per_m2": 14.3, "asymmetry": 0.42, "Vzz_axis": "at 15° to its shortest bond (to Ag)", "isotope": "121Sb", "quadrupole_coupling_size_MHz": 188, "highest_NQR_line_MHz": 54.7}}}, "ground_state": {"method": "r²SCAN+rVV10", "program": "dft", "energy_above_hull_meV_per_atom": 9, "magnetic_order": "antiferromagnetic"}, "notes_on_the_results": {"notes": ["In 10²¹ V/m², Vzz comes out as +23.2 (asymmetry 0.01) at Pu. That isn't given as a value, since the f shell may be partly filled, and this calculation can't be relied on for which of its orbitals are filled.", "By Löwdin's projections, Sb1's p orbital along the axis of Vzz holds 1.48 electrons, and the two across it 1.39 each on average; Sb2's p orbital along the axis of Vzz holds 1.28 electrons, and the two across it 1.33 each on average. These counts move charge from anions to cations, so they compare only between sites with like neighbours, and to about 0.03 electron. In our tests an imbalance of under 0.2 electron followed the gradient poorly.", "At Na1, Na2 and Ag, a coarser mesh of k-points may change the gradient by up to a quarter, or by 0.04 × 10²¹ V/m² where it is small.", "Where the asymmetry is near 1, Vzz's sign and axis say little.", "The remaining notes are on the crystal's structure and ground state.", "Spin–orbit coupling takes the ground state's density of states at the Fermi level from 0.23 to 0.11 per eV per atom."]}, "run_times": {"this_property": ["r²SCAN+rVV10 single point with electric field gradients, 2 runs (24 atoms, spin-polarised): 3.6 min (140 k-points) and 12 min (294 k-points) on 16 vCPUs (Intel Xeon).", "r²SCAN+rVV10 single point (24 atoms, 140 k-points, spin-polarised): 5.9 min on 16 vCPUs (Intel Xeon).", "Together these used 5.7 vCPU-hours."]}}